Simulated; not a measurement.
{"formula": "Cu2ZnGeSe2S2", "space_group": "Pmn2_1", "property": "refractive index and optical absorption", "method": {"name": "r²SCAN by independent particles, moved to HSE06's gap, without excitons, local fields, phonons or spin–orbit coupling", "program": "dft", "known_error": "In our tests on 54 crystals with direct gaps over 1.2 eV, it missed the refractive index measured below the gap by 3% on average, while Abbe numbers were about a quarter too high, and absorption near the edge was often only half the measured."}, "notes": ["The onsets share the error of HSE06's gap. In our tests on 80 compounds of Cu or Ag, HSE06 missed the measured gap by 0.35 eV on average, and was usually too narrow.", "The remaining notes are on the crystal's structure and ground state.", "r²SCAN puts Cu's and Ag's filled d levels too high, so such a compound's gap is typically 0.6 to 1.1 eV too narrow, and can close."], "caution": "Some of these results are doubtful; see the notes after them.", "structure": {"cell": {"a": 7.672, "b": 6.645, "c": 6.308}, "sites": [["Cu", "4b", 0.2489, 0.1895, 0], ["Zn", "2a", 0, 0.354, 0.485], ["Ge", "2a", 0, 0.6616, 0.9888], ["Se", "4b", 0.2479, 0.8385, 0.1195], ["S", "2a", 0, 0.3432, 0.1127], ["S", "2a", 0, 0.6768, 0.6288]], "relaxed_in": "r²SCAN", "starting_structure": "a calculated one from the Materials Project"}, "values": {"refractive_index_at_long_wavelengths": 2.76, "electronic_permittivity": 7.62, "refractive_index_at_589_nm": 3.08, "refractive_index_at_589_nm_by_polarisation": {"along a": 2.96, "along b": 3.15, "along c": 3.14}, "birefringence_at_long_wavelengths": 0.055, "birefringence_at_589_nm": 0.189, "abbe_number": null, "onset_of_direct_absorption_at_1_per_μm_eV": 1.6, "onset_above_band_gap_eV": 0.15, "onset_of_direct_absorption_at_10_per_μm_eV": 2.37, "direct_absorption_at_589_nm_per_μm": 5.4, "efficiency_of_an_ideal_solar_cell_0.5_μm_thick_by_direct_absorption_percent": 28.5}, "ground_state": {"method": "r²SCAN", "program": "dft", "energy_above_hull_meV_per_atom": 7, "magnetic_order": "none"}, "notes_on_the_results": {"notes": ["Every transition is moved up by 0.83 eV, which makes the least direct gap 1.46 eV, as in HSE06. That is also its band gap.", "The transition across r²SCAN's least direct gap, at Γ, is allowed: its Kane energy 2|p|²/m is 1.1 eV, as a mean over polarisations (3.4 along a, 0.00 along b and 0.00 along c).", "Some polarisation reaches 1 per μm at 1.47 eV, and at 1.70 eV all of them do, a spread of 0.23 eV. By axis, it is first reached at 1.47 eV along a, 1.68 eV along b and 1.70 eV along c.", "Up to 8 eV, the mean ε₂, smoothed, has peaks of 4.7 at 3.2 eV, 8.6 at 5.0 eV and 8.8 at 7.5 eV.", "Light of 589 nm lies above the direct gap, so the index there is the real part of a complex one, which we haven't tested and which can change fast with the wavelength. The mean index rises by 0.0389 from 656 to 486 nm, for an Abbe number of 53.6, which doesn't count, since the crystal absorbs at or near those wavelengths.", "Sunlight (AM1.5G) offers 30.6 mA/cm² above the band gap of 1.46 eV, of which a film 500 nm thick on a mirror, with no reflection at its front, absorbs 26.8. With only the radiative loss of a perfect absorber with that gap, a film's efficiency would be 28.5%. That is as uncertain as the absorption near the edge.", "The shift exceeds the gap that it corrects, so the strength of the absorption near the edge is uncertain.", "The remaining notes are on the crystal's structure and ground state.", "Learned potentials relaxed some other structures of this formula and put them higher, and DFT didn't calculate them, so one may still be lower."]}, "run_times": {"this_property": ["HSE06 single point (16 atoms, 54 k-points): 2.8 min on 16 vCPUs (AMD EPYC).", "r²SCAN single point with independent-particle optics, 2 runs (16 atoms, 96 k-points): 56 s (1 k-point for the optics, 23 empty bands) and 16 min (62 empty bands) on 4 vCPUs (AMD EPYC).", "Together these used 1.9 vCPU-hours."]}}